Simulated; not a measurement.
{"formula": "ThPo2", "space_group": "P-3m1", "property": "effective masses", "method": {"name": "r²SCAN+rVV10 without spin–orbit coupling or phonons, as the bare bands' conductivity masses, averaged over each edge's carriers at 300 K", "program": "The DFT code and BoltzTraP2 26.3.1", "known_error": "We have no test on the bands of thorium, whose masses depend strongly on the functional."}, "notes": ["A carrier's mass is the harmonic mean over directions.", "The distance to the next band is the least at one k-point, among the states within 0.1 eV of the edge.", "In reality an actinide's 5f bands are much changed by spin–orbit coupling and by correlation, which are left out, so the figures for any edge that is made of them are only a rough guide.", "Coordinates of k are in the reciprocal axes of the conventional cell.", "The remaining notes are on the crystal's structure and ground state.", "Nearly all the compounds of Po from which the hull is built are copies of like elements' compounds, so a missing competing phase is likelier than usual.", "Without spin–orbit coupling, the gap in r²SCAN+rVV10 of a compound of Pb, Bi or Po can be far wider than the real one, as it is in PbTe and Bi₂Te₃.", "With spin–orbit coupling a gap in r²SCAN+rVV10 is usually too narrow, so it needn't be nearer the real one than the gap without."], "caution": "Some of these results are doubtful; see the notes after them.", "structure": {"cell": {"a": 4.548, "c": 7.044}, "sites": [["Th", "1a", 0, 0, 0], ["Po", "2d", "1/3", "2/3", 0.2659]], "relaxed_in": "r²SCAN+rVV10", "starting_structure": "a guess, made by putting other elements into another crystal's structure, with its cell estimated from like compounds, by learned potentials and a fit to DFT's volumes"}, "values": {"electron_mass_mₑ": 1.0, "electron_masses_by_direction_mₑ": {"in the ab plane": 0.68, "along c": 15}, "electron_density_of_states_mass_mₑ": 4.7, "effective_density_of_conduction_states_at_300_K_per_cm3": 2.6e+20, "conduction_bottom_at": "L", "distance_to_the_next_conduction_band_eV": 0.73, "hole_mass_mₑ": 0.85, "hole_masses_by_direction_mₑ": {"in the ab plane": 2.0, "along c": 0.39}, "hole_density_of_states_mass_mₑ": 2.6, "effective_density_of_valence_states_at_300_K_per_cm3": 1.1e+20, "valence_top_at": "near k = (0.06, 0.02, 0)", "distance_to_the_next_valence_band_eV": 0.13}, "ground_state": {"method": "r²SCAN+rVV10", "program": "dft", "energy_above_hull_meV_per_atom": 53, "magnetic_order": "none"}, "notes_on_the_results": {"notes": ["HSE06 puts the valence top at Γ, so the holes' masses may differ from these.", "The remaining notes are on the crystal's structure and ground state.", "The crystal lies 53 meV per atom above another structure of this formula, one built by analogy with a form of UTe₂, in space group Immm."]}, "run_times": {"this_property": ["r²SCAN+rVV10 single point with band energies, 7 runs (3 atoms, 100 k-points): from 7 s (bands at 54 k-points) to 22 s (bands at 320 k-points) on 4 vCPUs (AMD EPYC), summing to 1.8 min.", "BoltzTraP2, band interpolation and Boltzmann transport (3 atoms, 4 bands, 810 irreducible k-points): 31 s on 4 vCPUs (Intel Xeon).", "Together these used 9.1 vCPU-minutes."]}}